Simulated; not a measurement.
{"formula": "MnPtGa", "space_group": "P-6m2", "property": "optical response and colour of a metal", "method": {"name": "r²SCAN", "program": "dft", "known_error": "In our tests on 21 metals, its reflectance near 633 nm missed the measured one by 4 percentage points in the median, but by 19 to 28 in copper, TiN and AuAl₂, and in an earlier test by 38 in VN."}, "notes": ["The spectrum is that of independent particles, without local fields or spin–orbit coupling. The free electrons' damping isn't calculated, but taken as 0.1 eV. The transitions between bands are smeared by 0.1 eV, and their lifetimes, which would smooth peaks and dips, are left out.", "A reflectance is a flat surface's at normal incidence, and the colour is that of its mirror reflection in daylight. They and ε are means over polarisations. The film is free-standing and has that mean ε, and the sunlight is AM1.5G. The sphere is far smaller than the wavelength, and a value for a range is a mean over photon energy.", "These are the figures of the magnetic order that is given, and can change much with that order. The plasma energy and colour can be far off if the moments are false.", "The lowest plasmon is taken as the first energy at which ε₁ rises through zero with an ε₂ under 2, or under 5 if that zero is sharp. The strongest peak of energy loss can lie far higher. Over 8 eV ε₁ often grazes zero, so the plasmon can be many eV wide, and another zero could have counted. Its energy hasn't been tested against measurement.", "The remaining notes are on the crystal's structure and ground state.", "r²SCAN can give a metal moments that are too large, or that the real one lacks, and can choose the wrong order.", "r²SCAN's large moments on Mn made several metals' volumes over 5% too large in our tests."], "structure": {"cell": {"a": 4.298, "c": 2.861}, "sites": [["Mn", "1a", 0, 0, 0], ["Pt", "1d", "1/3", "2/3", 0.5], ["Ga", "1f", "2/3", "1/3", 0.5]], "relaxed_in": "r²SCAN", "starting_structure": "a calculated one from the Alexandria database"}, "values": {"unscreened_plasma_energy_of_free_electrons_eV": 6.03, "least_unscreened_plasma_energy_over_polarisations_eV": 5.13, "polarisation_of_plasmon_and_onset": "across c", "lowest_plasmon_eV": 14.55, "interband_onset_eV": null, "reflectance_percent": {"450 nm": 47, "550 nm": 49, "633 nm": 49, "650 nm": 49}, "permittivity_at_633_nm": {"ε1": 2.1, "ε2": 16}, "interband_ε2": {"0.5 eV": 11, "0.75 eV": 36, "1 eV": 24, "1.25 eV": 12, "1.5 eV": 11, "2 eV": 15, "3 eV": 13, "5 eV": 9.3}, "colour_CIELAB": {"L*": 75, "a*": -1, "b*": 1, "C*": 2}, "sunlight_absorbed_by_an_opaque_piece_percent": 42, "daylight_through_a_10_nm_film_percent": 28, "width_of_hyperbolic_range_eV": 0.0, "absorption_of_a_small_sphere_in_water_um2_per_um3": {"400 to 700 nm": 17, "700 to 1350 nm": 7.3}, "mean_interband_ε2_from_800_to_2500_nm": 20}, "ground_state": {"method": "r²SCAN", "program": "dft", "energy_above_hull_meV_per_atom": 73, "magnetic_order": "ferromagnetic"}, "notes_on_the_results": {"notes": ["The free electrons' plasma energy is 6.03 eV (6.4 across c and 5.1 along c). The plasmon is given for light polarised across c, where the crystal conducts best. That polarisation's ε₁ first rises through zero at 1.99 eV, but with an ε₂ of 14 that is too damped to count as a plasmon. The lowest zero that is sharp, or has little loss, is the plasmon at 14.55 eV.", "Up to 8 eV, the mean ε₂ of the transitions between bands has local peaks of 37 at 0.8 eV and 16 at 2.2 eV. For light polarised across c, the ε₂ of the transitions between bands is already over 1 at 0.3 eV, the lowest energy that is looked at, so no onset is given. A clear window, in which it stays under 1 just above the plasmon, is looked for only where the plasmon lies under 5 eV.", "At 633 nm, by axis, ε is −0.22 + 14i across c and 6.7 + 19i along c.", "The absorption of a small sphere of it in water has no strong, clear peak between 0.5 and 5 eV, but rises to 56 μm² per μm³ by 5 eV. The sphere's plasmon needs ε₁ near −3.5 and a small ε₂.", "From 1.31 eV to 1.99 eV, ε₁ is negative for one polarisation and positive for another, and that is the widest of several such stretches. But to count as hyperbolic it has to be larger in size than ε₂ in both, and no such range is 0.05 eV wide. Within that stretch it comes nearest at 1.48 eV, where ε is −9.2 + 14i across c and 6.4 + 9.6i along c.", "The remaining notes are on the crystal's structure and ground state.", "The crystal lies 73 meV per atom above another structure of this formula, a measured one (COD 1523336) in space group P6_3/mmc."]}, "run_times": {"this_property": ["r²SCAN single point with independent-particle optics (3 atoms, 5,888 k-points, 51 bands, k·p interpolation between the k-points, spin-polarised): 3.6 min on 4 vCPUs (Intel Xeon)."]}}